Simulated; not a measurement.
{"formula": "C9H10CoO9", "space_group": "P-1", "property": "orbital make-up of the electronic states", "method": {"name": "r²SCAN+U+rVV10 (U = 2.3 eV on Co), with Löwdin's projections of the states", "program": "our DFT code", "known_error": "In our tests on eleven compounds of Cr to Ni, VASP's U, which acts on other orbitals than our DFT code's, gave the d states 1 to 9 points more of the valence edge, in one made the lowest empty state another band's, and moved the d states' centre up by up to 0.4 eV and the anion's p down by up to 0.6 in the five where those were compared, while another choice of orbitals often changes a share by 10 to 60% of itself."}, "notes": ["Our DFT code projects the states on free atoms' orbitals, made orthogonal by Löwdin's method, and our own script averages over energy, so counts and shares are approximate.", "A shell's centre is the mean energy of the middle 80% of its filled states, over all its element's atoms, and its marks are the means around their 10% and 90% points. Its count includes its share of the bonds, so a formally empty shell has one too.", "What a shell has below the lowest energy that is counted, as in the 2s bands of N, O and F, is left out, so its count can be short.", "Energies are from the valence-band top, and states are counted down to −12 eV. A shell may have gaps between its marks, so its centre is a mean and needn't be a level. Weight in a distant band can pull a mark far out, and the centre too.", "The U lowers the filled states of the shell that it acts on and raises the empty ones, so these figures depend on its size.", "The shares of the highest filled and the lowest empty state are means over any states that are degenerate with them. Those within 0.3 eV can differ, since a flatter band nearby can outweigh that state.", "The rest of the states lies in shells that aren't named, such as most elements' outer s, or in no orbital, as between the atoms. Most metals' empty p shells aren't projected on, so their neighbours' counts and shares take in part of that weight.", "The remaining notes are on the crystal's structure and ground state.", "In our tests on oxides, the gap in r²SCAN with a U missed measured ones by 0.5 eV on average, and was about as often too wide as too narrow.", "r²SCAN+U+rVV10 can choose the wrong magnetic order, or give one to a crystal that really has none."], "caution": "The crystal's structure or ground state is in some doubt; see the notes after the results.", "values": {"filled_shells": {"Co 3d": {"electrons_per_atom": 7.2, "centre_eV": -2.29, "lower_mark_eV": -5.4, "upper_mark_eV": -0.3}, "H 1s": {"electrons_per_atom": 0.5, "centre_eV": -7.11, "lower_mark_eV": -9.8, "upper_mark_eV": -3.7}, "C 2p": {"electrons_per_atom": 2.4, "centre_eV": -5.25, "lower_mark_eV": -9.5, "upper_mark_eV": -1.4}, "O 2p": {"electrons_per_atom": 4.8, "centre_eV": -4.26, "lower_mark_eV": -8.3, "upper_mark_eV": -1.4}}, "shares_within_0.3_eV_of_the_valence_band_top_percent": {"Co 3d": 66, "O 2p": 28, "C 2p": 5, "the rest": 2}, "shares_within_0.3_eV_of_the_conduction_band_bottom_percent": {"C 2p": 74, "O 2p": 18, "Co 3d": 3, "the rest": 4}, "shares_of_the_highest_filled_state_percent": {"Co 3d": 71, "O 2p": 24, "C 2p": 4, "the rest": 1}, "shares_of_the_lowest_empty_state_percent": {"C 2p": 67, "O 2p": 16, "Co 3d": 13, "the rest": 4}}, "structure": {"cell": {"a": 6.81, "b": 7.143, "c": 12.407, "alpha": 76.38, "beta": 88.75, "gamma": 65.26}, "sites": [["Co", "1a", 0, 0, 0], ["Co", "1e", 0.5, 0.5, 0], ["H", "2i", -0.0169, 0.3079, 0.6322], ["H", "2i", 0.0185, 0.3311, 0.2315], ["H", "2i", 0.0756, 0.0921, 0.2269], ["H", "2i", 0.0966, 0.6155, 0.0382], ["H", "2i", 0.1138, 0.6844, 0.9016], ["H", "2i", 0.1628, 0.2915, 0.4558], ["H", "2i", 0.168, 0.7847, 0.6459], ["H", "2i", 0.2489, 0.8078, 0.3744], ["H", "2i", 0.4333, 0.8654, 0.8832], ["H", "2i", 0.4628, 0.2832, 0.1981], ["C", "2i", 0.1532, 0.2594, 0.8327], ["C", "2i", 0.1515, 0.282, 0.6303], ["C", "2i", 0.251, 0.2742, 0.5318], ["C", "2i", 0.2661, 0.2599, 0.7275], ["C", "2i", 0.3999, 0.7809, 0.1705], ["C", "2i", 0.4165, 0.7839, 0.3723], ["C", "2i", 0.4358, 0.7512, 0.5784], ["C", "2i", 0.4667, 0.2443, 0.5298], ["C", "2i", 0.4844, 0.2251, 0.7266], ["O", "2i", -0.0037, 0.4258, 0.8422], ["O", "2i", 0.0358, 0.7796, 0.7555], ["O", "2i", 0.1585, 0.687, 0.976], ["O", "2i", 0.1976, 0.899, 0.1515], ["O", "2i", 0.2169, 0.0812, 0.904], ["O", "2i", 0.2296, 0.787, 0.5713], ["O", "2i", 0.4533, 0.2741, 0.1209], ["O", "2i", 0.4571, 0.2854, 0.335], ["O", "2i", 0.4836, 0.3364, 0.888]], "relaxed_in": "r²SCAN+U+rVV10 (U = 2.3 eV on Co)", "starting_structure": "a measured one from the Crystallography Open Database"}, "ground_state": {"method": "r²SCAN+U+rVV10", "program": "our DFT code", "energy_above_hull_meV_per_atom": 111, "magnetic_order": "ferrimagnetic"}, "notes_on_the_results": {"notes": ["The remaining notes are on the crystal's structure and ground state.", "Its opposed Co moments are equal, as in an antiferromagnet, and it counts as ferrimagnetic only because no symmetry relates their sites.", "The electrons with a U may settle in several states, and this is the lowest that a search found in this cell."]}, "run_times": {"this_property": ["Our DFT code, r²SCAN+U+rVV10 single point with density of states (58 atoms, 48 k-points, 405-point k-mesh for the density of states, spin-polarised): 9.9 min on 16 vCPUs (Intel Xeon)."]}}